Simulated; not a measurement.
{"material": "amorphous Si oxynitride with 26% N", "nominal_atomic_percent": {"N": 16.61, "O": 47.28, "Si": 36.1}, "how_its_cells_were_made": "The learned potential PET-MAD-S 1.6 cooled 6 melts of about 98 atoms (starting temperature 3800 to 4400 K) at 85 to 97 K/ps, with its pressure corrected to DFT's, to 45% of their starting temperature, and then to 300 K in a few ps. VASP, in r²SCAN+rVV10 without spin, then relaxed each glass's atoms and volume at 0 K. Springs kept the hot anions from pairing. So fast a quench leaves more disorder than a real glass has, and the composition may really crystallise or unmix.", "cells": 6, "density": {"method": "The volume that VASP's r²SCAN+rVV10 gave after the learned potential's quench.", "known_error": "It was 4% from the measured density (root mean square) in 45 oxide glasses and dense films.", "caution": "Some of these results are doubtful; see the notes after them.", "g_per_cm3": 2.44, "notes_on_the_results": {"caution": ["In cell 5, 11% of the volume lies over 2.2 Å from any atom, where another cell of this glass has 3%. Such holes can put the density, the conductivity and the dielectric constants far under a dense film's."]}}, "thermal_conductivity": {"method": "Calculated by the harmonic theory of Allen and Feldman, in r²SCAN+rVV10 without spin, by our plane-wave PAW DFT code. That relaxed each cell's atoms again at its volume, to 0.003 eV/Å, and found its force constants by perturbation theory, at 500 eV and Γ. They were interpolated to 4×4×4 wavevectors, with the long-ranged forces of the Born charges. A mode's diffusivity sums its couplings to the others by the heat flux, and we gave that sum's delta function a Gaussian's standard deviation of 1.5 to 1.7 meV, which is four spacings of the lower half of the modes. The modes have Bose–Einstein statistics, and the structure is frozen at every temperature. Anharmonicity, the long free paths of sound waves, any electrons' heat and a film's interfaces are left out.", "known_error": "It usually reads low, and it failed its check on films. For about 55 bulk oxide glasses at room temperature, it gave a median 0.8 of the measured value, and 0.65 to 1.1 for eight in ten. About a quarter of those were measured as diffusivities, which we multiplied by our own heat capacities. For 19 oxide and nitride films the median was 0.8 too, but that range was 0.5 to 1.6, and it predicted the changes between one laboratory's films no better than assuming none. In–Zn and In–Ga–Zn oxides read 0.45 to 0.75, and no oxide of Hf or Zr could be checked. Other temperatures are nearly unchecked, and the cold values can be much lower still, as Si₃N₄'s was at 100 K.", "numerical_tests": "In tests on three to fourteen oxide cells each, other k-points, a higher cutoff or HSE06 moved the value at 300 K by under 2%. Twice the atoms moved Al₂O₃'s by 2%, and SiO₂'s by −1 ± 8%. VASP's force constants, with our own sum, agreed within 3% in two cells.", "at_300_k_w_per_m_k": 0.948, "its_standard_error_over_the_cells": 0.02, "by_cell_at_300_k_w_per_m_k": {"1": 0.96, "2": 0.91, "3": 1.01, "4": 0.961, "5": 0.857, "6": 0.991}, "thermal_diffusivity_at_300_k_mm2_per_s": 0.543, "by_temperature_w_per_m_k": {"100 K": 0.412, "150 K": 0.611, "200 K": 0.757, "250 K": 0.865, "300 K": 0.948, "400 K": 1.06, "500 K": 1.13, "600 K": 1.18}}, "minimum_thermal_conductivity": {"method": "Cahill and Pohl's formula, for comparison, with the speeds of sound from Voigt's averages of VASP's r²SCAN+rVV10 elastic constants. For those a learned potential proposed how the ions follow a strain.", "known_error": "For about 75 oxides and nitrides, the value at 300 K was a median 1.0 times the measured one, and 0.7 to 1.6 for eight in ten. Such cells' Young's moduli average about a fifth under the measured ones, so the speeds are probably a tenth low.", "longitudinal_and_transverse_speeds_km_per_s": [7.18, 4.24], "at_300_k_w_per_m_k": 1.2, "at_high_temperature_w_per_m_k": 1.5}, "thermodynamics": {"method": "Our harmonic sums over the same r²SCAN+rVV10 modes of our DFT code, at constant volume.", "known_error": "They weren't checked against measurements. They leave out anharmonicity, expansion, the glass transition and the configurational entropy.", "heat_capacity_j_per_g_k": {"100 K": 0.224, "150 K": 0.376, "200 K": 0.508, "250 K": 0.621, "300 K": 0.717, "400 K": 0.865, "500 K": 0.965, "600 K": 1.03}, "vibrational_entropy_at_300_k_j_per_k_and_mole_of_atoms": 12.4, "zero_point_energy_mev_per_atom": 107.0}, "vibrations": {"method": "Our sums over the same harmonic r²SCAN+rVV10 modes and Allen–Feldman diffusivities of our DFT code, with the cells pooled. A participation ratio is 1 where all atoms share a mode's energy equally.", "known_error": "They weren't checked against measurements. In four cells of various glasses, VASP's wavenumbers agreed within about 5 cm⁻¹ (root mean square). So small a cell describes the lowest band poorly, and overstates a localised mode's participation ratio.", "columns": ["per cent of the modes", "their mean diffusivity in mm²/s", "per cent of the conductivity at 300 K", "their mean participation ratio at Γ", "per cent of the infrared intensity at Γ, by the Born charges of every cell"], "by_wavenumber_per_cm": {"0 to 100": [3.4, 1.134, 12.1, 0.43, 0.0], "100 to 200": [10.5, 0.769, 24.7, 0.48, 0.2], "200 to 300": [11.8, 0.642, 21.6, 0.48, 0.8], "300 to 400": [13.4, 0.533, 18.2, 0.49, 4.4], "400 to 500": [11.7, 0.395, 10.3, 0.46, 7.8], "500 to 600": [6.0, 0.318, 3.6, 0.41, 3.3], "600 to 700": [5.8, 0.363, 3.1, 0.36, 2.9], "700 to 800": [7.9, 0.284, 2.7, 0.32, 6.4], "800 to 900": [7.2, 0.168, 1.2, 0.23, 12.8], "900 to 1000": [6.3, 0.151, 0.7, 0.15, 23.3], "1000 to 1100": [7.6, 0.234, 0.9, 0.21, 23.5], "1100 to 1200": [5.9, 0.28, 0.7, 0.19, 10.9], "1200 to 1300": [2.1, 0.18, 0.1, 0.08, 2.6], "1300 to 1400": [0.2, 0.023, 0.0, 0.03, 0.4], "1400 to 1500": [0.1, 0.068, 0.0, 0.02, 0.5]}}, "dielectric_response": {"method": "Perturbation theory in r²SCAN+rVV10 by our DFT code, on a shifted 2×2×2 mesh, with the ions' part from the harmonic modes at Γ. One soft mode can dominate that part in a cell, so these are medians over every cell.", "known_error": "These weren't themselves checked against measurements. In 356 oxide cells both constants were a median 2% above those of a method in VASP, whose static constant erred by about 25% against measured oxides. That one was 1.6 to 1.8 times too high for five of nine films with much La or Zr, and only 0.4 to 0.6 of the four highest measured constants, those of Nb₂O₅, SrTa₂O₆, LaLuO₃ and a bismuth borate.", "electronic_dielectric_constant": 2.59, "static_dielectric_constant": 4.79, "mean_born_charges_e": {"N": -2.01, "O": -1.71, "Si": 3.17}}, "run_times": ["r²SCAN+rVV10 relaxation, perturbation theory with a field and Allen–Feldman sums in our DFT code, 6 runs (97 to 105 atoms): 326 to 498 s each on 16 vCPUs (AMD EPYC)."]}